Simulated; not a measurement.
{"formula": "EuCu3Fe4O12", "space_group": "Im-3", "property": "magnetic ordering temperature, exchange couplings and magnons", "method": {"name": "r²SCAN+U (U = 3 eV on Cu, 5.4 eV on Eu and 2.5 eV on Fe) linear response, with a classical Monte Carlo", "program": "The DFT code and UppASD 6.0.2", "known_error": "Our tests had too few crystals with such spins to give its error."}, "notes": ["These values belong to the calculated collinear order, which may well not be the real one, and another order would have others.", "The spins are turned slightly, with all the electrons free to relax, and the energy is mapped on E = −Σ J e·e over pairs of unit vectors, so a positive J favours parallel spins.", "The response is on a k-mesh of 81 points, with 412 empty bands and a smearing of 0.05 eV.", "The Curie–Weiss temperature is much rougher than an ordering temperature, and can have the wrong sign where couplings compete.", "With a U the couplings and magnons may still be too strong. Classical spins order too low, which can hide that in the temperature.", "The remaining notes are on the crystal's structure and ground state.", "The measured crystal that matches it was made under high pressure, and may be only metastable at normal pressure.", "r²SCAN puts Eu's filled 4f levels too high, which narrows the gap of a compound of divalent Eu or closes it, and its volume can be 5% too small. It also binds trivalent Eu too weakly, by about 0.6 eV for each Eu atom beyond its usual error, in our test against measurement.", "Beside the open 4f shell of trivalent Ce, Eu or Yb, the gap in r²SCAN+U usually opens at the 4f levels, and was 4 to 8 times too narrow in our tests on five oxides.", "r²SCAN+U can choose the wrong magnetic order, or give one to a crystal that really has none."], "caution": "Some of these results are doubtful; see the notes after them.", "structure": {"cell": {"a": 7.389}, "sites": [["Eu", "2a", 0, 0, 0], ["Cu", "6b", 0, 0.5, 0.5], ["Fe", "8c", 0.25, 0.25, 0.25], ["O", "24g", 0, 0.1664, 0.31]], "relaxed_in": "r²SCAN+U (U = 3 eV on Cu and 2.5 eV on Fe)", "starting_structure": "a measured one from the Crystallography Open Database"}, "values": {"neel_temperature_K": null}, "ground_state": {"method": "r²SCAN+U", "program": "dft", "energy_above_hull_meV_per_atom": 32, "magnetic_order": "antiferromagnetic", "kind_of_order_is_decided_in_this_method": false}, "notes_on_the_results": {"notes": ["None of the figures below is given as a value, since its Eu has the moment of the trivalent ion, whose real orbital moment cancels its spin, so that the real crystal may lack the model's spins on Eu.", "In this calculation it is an insulator. Its spins are Eu 6.00 and Fe 4.81 μB, with what they induce around them.", "The chief couplings in meV, each with the first atom's number of such neighbours and how their spins lie: Eu–Fe −2.7 to −1.7 (8 at 3.20 Å, half opposed); Fe–Fe −28.8 (6 at 3.69 Å, opposed), −0.8 (6 at 5.23 Å, parallel), +0.8 (6 at 5.23 Å, parallel).", "All of one atom's couplings add up to: Eu +1.08, Fe +177 meV. In such a sum each counts as positive where it favours this order. The model fades them out between 7 and 14 Å, and each sum is of the faded ones, though the chief couplings are given whole. In the model, parallel spins lie 142 meV per spin above this order, with the structure held.", "This order isn't quite stable in the model, but cooling it in UppASD finds nothing that is lower by a thousandth of its energy.", "In a classical Monte Carlo (UppASD) it orders at 491 K, against 685 K in mean field. The Curie–Weiss temperature is −501 K.", "Magnons, by UppASD's linear spin-wave theory without anisotropy: their band is 78 meV wide, and a softer mode lies below the long waves, so no speed is given for them.", "None of our tests of this response with a U had Cu.", "With the same couplings, quantum spins that all had one S would have mean-field and Curie–Weiss temperatures (S + 1)/S times as large as these classical ones. But the model's moments differ in size, and if the real spins do too, no such factor holds.", "The remaining notes are on the crystal's structure and ground state.", "Its Eu has a moment of about 6 μB, which marks it as trivalent, or nearly so. The real trivalent ion has no moment in its ground state, since its orbital moment, which is left out here, cancels its spin. r²SCAN+U also puts its one empty majority-spin 4f level at or just above the Fermi level, which closes any real gap or makes it far too narrow.", "The magnetic order is undecided, since the states that were compared may fill their orbitals differently.", "A distortion to a lower symmetry shifts atoms by up to 0.02 Å, which is averaged out in the structure that is given."]}, "run_times": {"this_property": ["r²SCAN+U single point (40 atoms, 54 k-points, spin-polarised, light settings): 25 s on 16 vCPUs (AMD EPYC).", "r²SCAN+U single point with exchange couplings (40 atoms, 81 k-points, spin-polarised): 26 min on 32 vCPUs (AMD EPYC).", "UppASD, classical Heisenberg Monte Carlo temperature scan with the model's ground state and spin waves (10 spins and 1,474 couplings per cell, supercells of some thousands of spins): 30 s on 16 vCPUs (AMD EPYC).", "Together these used 14 vCPU-hours."]}}